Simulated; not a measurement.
{"formula": "Ag2CdSiO4", "space_group": "I-4", "property": "Raman spectrum", "method": {"name": "harmonic modes at Γ, from force constants, Born charges and Raman tensors by perturbation theory in r²SCAN, with Placzek's formula for a powder's areas at 532 nm and 300 K, off resonance", "program": "The DFT code, with our own scripts for the modes, their symmetries and their areas", "known_error": "In our tests on 40 insulators, half of 110 measured Raman lines were met within 1.4%, and nine in ten within 7%."}, "notes": ["Strongest means of largest area. Widths aren't calculated, and a narrow line may stand taller.", "Only a few kinds of bond are examined in naming a mode's motion, so it may also stretch others.", "Stability away from Γ wasn't calculated.", "The remaining notes are on the crystal's structure and ground state.", "r²SCAN puts Cu's and Ag's filled d levels too high, so such a compound's gap is typically 0.8 to 1.5 eV too narrow, and can close."], "caution": "Some of these results are doubtful; see the notes after them.", "values": {"lines_allowed_by_symmetry": 15, "strongest_line_cm-1": null, "strongest_line_percent_of_area": null, "strongest_line_efficiency_1e-9_per_cm_per_sr": null, "total_efficiency_1e-9_per_cm_per_sr": null, "lines": [{"frequency_cm-1": 34, "symmetry": "E", "area_percent_of_strongest": null, "kinetic_energy_and_motion": "Ag 71%, O 18%"}, {"frequency_cm-1": 47, "symmetry": "B", "area_percent_of_strongest": null, "kinetic_energy_and_motion": "Ag 88%"}, {"frequency_cm-1": 69, "symmetry": "B", "area_percent_of_strongest": null, "kinetic_energy_and_motion": "Cd 71%, Ag 21%"}, {"frequency_cm-1": 76, "symmetry": "E", "area_percent_of_strongest": null, "kinetic_energy_and_motion": "O 56%, Ag 36%"}, {"frequency_cm-1": 136, "symmetry": "E", "area_percent_of_strongest": null, "kinetic_energy_and_motion": "Cd 44%, Ag 38%, O 18%"}, {"frequency_cm-1": 171, "symmetry": "B", "area_percent_of_strongest": null, "kinetic_energy_and_motion": "O 48%, Ag 40%; shifts SiO₄ groups"}, {"frequency_cm-1": 288, "symmetry": "E", "area_percent_of_strongest": null, "kinetic_energy_and_motion": "O 56%, Si 23%, Cd 18%"}, {"frequency_cm-1": 296, "symmetry": "A", "area_percent_of_strongest": null, "kinetic_energy_and_motion": "O 100%; bends SiO₄ groups"}, {"frequency_cm-1": 394, "symmetry": "A", "area_percent_of_strongest": null, "kinetic_energy_and_motion": "O 100%; turns SiO₄ groups"}, {"frequency_cm-1": 405, "symmetry": "B", "area_percent_of_strongest": null, "kinetic_energy_and_motion": "O 96%; bends SiO₄ groups"}, {"frequency_cm-1": 444, "symmetry": "B", "area_percent_of_strongest": null, "kinetic_energy_and_motion": "O 68%, Si 31%; bends SiO₄ groups"}, {"frequency_cm-1": 512, "symmetry": "E", "area_percent_of_strongest": null, "kinetic_energy_and_motion": "O 78%, Si 19%; bends SiO₄ groups"}, {"frequency_cm-1": 812, "symmetry": "A", "area_percent_of_strongest": null, "kinetic_energy_and_motion": "O 100%; stretches Si–O symmetrically"}, {"frequency_cm-1": 849, "symmetry": "B", "area_percent_of_strongest": null, "kinetic_energy_and_motion": "O 57%, Si 43%; stretches Si–O antisymmetrically"}, {"frequency_cm-1": 862, "symmetry": "E", "area_percent_of_strongest": null, "kinetic_energy_and_motion": "O 58%, Si 42%; stretches Si–O antisymmetrically"}], "optical_modes_by_where_symmetry_allows_them": {"Raman": "3A", "Raman and infrared": "6B + 6E"}, "mean_electronic_permittivity": 4.49}, "structure": {"cell": {"a": 5.837, "c": 6.243}, "sites": [["Ag", "2a", 0, 0, 0], ["Ag", "2c", 0, 0.5, 0.25], ["Cd", "2b", 0, 0, 0.5], ["Si", "2d", 0, 0.5, 0.75], ["O", "8g", 0.1512, 0.3277, 0.5978]], "relaxed_in": "r²SCAN", "starting_structure": "a calculated one from the Alexandria database"}, "ground_state": {"method": "r²SCAN", "program": "dft", "energy_above_hull_meV_per_atom": 73, "magnetic_order": "none"}, "notes_on_the_results": {"notes": ["In r²SCAN the crystal has almost no gap, so any laser would be in resonance. So the lines' areas are unsettled, and nothing that rests on them counts as a value.", "Its lines under 50 cm⁻¹ aren't counted among the strongest, in the shares or in the efficiencies. They lie close to the laser's own line, and their areas go nearly as the inverse square of an unsure frequency. As calculated, and in percent of the strongest line above 50 cm⁻¹, those areas are 15 at 34 and 6 at 47 cm⁻¹.", "By the unsettled areas, the line of largest area above 50 cm⁻¹, at 394 cm⁻¹ and of symmetry A, has an efficiency of 385 × 10⁻⁹ per cm and steradian, and 68% of the area of all the transverse lines above 50 cm⁻¹. Together, they have 568 × 10⁻⁹ per cm and steradian.", "In the vibration at 394 cm⁻¹, with the largest move of an atom taken as 0.1 Å, the first-order changes of length include +0.08 Å for Cd–O (2.19 Å long) and −0.10 to −0.01 Å for Ag–O (2.35 to 2.55 Å long, and changing most at 2.35).", "With a least direct gap of only 1.06 eV in r²SCAN, the Raman strengths are rough, and in our test a gap of 1.2 eV gave ZnO the wrong strongest line. They grow fast as a gap narrows, so any error in the gap shows in them, and a laser of 2.33 eV that is near the real gap, or above it, gives other strengths, by resonance.", "Polar modes are given at their transverse frequencies, with only the Raman area that is scattered within about 15 cm⁻¹ of those. Their longitudinal and oblique waves scatter at other frequencies, up to 913 cm⁻¹, and are left out of the lines, the total and the shares."]}, "run_times": {"this_property": ["r²SCAN DFPT Γ-point phonons, permittivity and Born charges with their ground state (8 atoms, 6×6×6 k-mesh, further k-points of its own for the field's response): 36 s on 16 vCPUs (AMD EPYC).", "r²SCAN DFPT Γ-point phonons with their ground state (8 atoms, 864 k-points): 39 s on 16 vCPUs (AMD EPYC).", "r²SCAN DFPT Raman tensors and χ⁽²⁾ with their ground state (8 atoms, 5×5×5 k-mesh, 7×7×7 k-mesh for the density and further k-points of its own for the field's response): 2.6 min on 16 vCPUs (AMD EPYC).", "Together these used 61 vCPU-minutes."]}}